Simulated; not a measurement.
{"material": "AlN with Si on 4.17% of the cation sites and C on 4.17% of the anion sites, stress-free", "series": ["AlN with n Si on cation sites and n C on anion sites, in a cell of 48 formula units, stress-free: the number n changes", "Wurtzites with 2 Si on cation sites and 2 C on anion sites, in a cell of 48 formula units, stress-free: the host changes", "AlN with 2 X on cation sites and 2 C on anion sites, in a cell of 48 formula units, stress-free: the element X changes"], "method": "Plane-wave PAW DFT in our DFT code, with static nuclei, in a neutral periodic cell of 48 formula units, Al46Si2C2N46. Structures were searched with the learned potential PET-MAD, which also proposed the steps, and relaxed on r²SCAN+rVV10's forces at the k-point (¼, ¼, ¼). Values in r²SCAN, PBEsol and LDA are each relaxed again in that functional, on its own lattice, and HSE06's are single points on the r²SCAN+rVV10 structures. Energies, gaps and charges are taken on four k-points that include Γ, after a search for lower electronic states, which also tries spin in the main method, and in the others if the gap is narrow. A gap is between the last filled and the first empty level there, a defect's included. The smooth cutoff is centred at 570 eV, or 510 eV in HSE06. The cell's size and c/a are free, and it keeps its hexagonal or cubic shape. The cations are in one fixed quasi-random arrangement. Coordinations are Hoppe's effective ones, with their weighted bond lengths. PET-MAD tried each compensating vacancy or guest anion on each site in turn, separately in each stress-free phase. The layered structure is the wurtzite's own cell, relaxed with each column's mean buckling held at zero, so it needn't be a minimum. Rock salt and zinc blende have a quasi-random arrangement of their own. Two cells' levels are lined up by the mean electrostatic potential at their N atoms. There is no vibrational, surface or interface energy.", "known_errors": ["The checks against measurements give mean differences, for r²SCAN+rVV10 unless another method is named. Our marks were set beforehand. A value's is in brackets, and changes between compositions or stresses have to be within 50% of their size, with 80% going the right way.", "The lattice constant a, against AlScN and GaScN films: 0.8% off on 13 values (mark 1%); the changes are 31% off; 9 of 9 go the right way. This met our marks.", "The ratio c/a, against AlScN, AlBN, GaScN and ZnMgO films: 0.9% off on 20 values (mark 1.5%); the changes are 33% off; 12 of 12 go the right way. This met our marks.", "The HSE06 gap, against AlScN, AlBN, AlYN and ZnMgO films: 12% off on 13 values (mark 10%); the changes are 39% off; 7 of 8 go the right way. This missed our marks.", "The dopant's share past which rock salt is lower than wurtzite, against where it first appears in films: 33% off on 4 values (mark 25%). This missed our marks. It's 49% against 35 to 40% in AlScN, 37% against 58% in ZnMgO, and 19% against 30% in AlCrN.", "Other dopants weren't checked, nor the effects of vacancies or strain.", "VASP's r²SCAN+rVV10 differs by 1% on 7 energies (of 339 meV per formula unit on average).", "In undoped crystals, on 33 energies (of 350 meV per formula unit on average), the differences from the RPA are 3% for r²SCAN+rVV10, 5% for r²SCAN, 9% for PBEsol, 6% for LDA and 4% for HSE06.", "A doped cell's stress-free phases are searched twice, the second time harder. So a lower form may remain.", "Another quasi-random arrangement of the dopants changed 36 energies between phases by 5% on average, and 27 meV per formula unit at most."], "energy_over_the_wurtzite_phase_meV_per_formula_unit": {"layered hexagonal (held flat)": {"r²SCAN+rVV10": 244.9, "r²SCAN": 254.6, "PBEsol": 209.8, "LDA": 207.5, "HSE06": 243.1, "methods_agree_on_the_sign": "yes"}, "rock salt": {"r²SCAN+rVV10": 355.1, "r²SCAN": 396.4, "PBEsol": 255.4, "LDA": 242.6, "HSE06": 342.8, "methods_agree_on_the_sign": "yes"}, "zinc blende": {"r²SCAN+rVV10": 46.8, "r²SCAN": 47.2, "PBEsol": 43.5, "LDA": 44.0, "HSE06": 51.2, "methods_agree_on_the_sign": "yes"}}, "lowest_of_these": {"r²SCAN+rVV10": "wurtzite", "r²SCAN": "wurtzite", "PBEsol": "wurtzite", "LDA": "wurtzite", "HSE06": "wurtzite"}, "changes": {"from": "AlN, stress-free", "the layered hexagonal (held flat) phase's energy over the wurtzite phase's, in meV per formula unit": {"r²SCAN+rVV10": 27.5, "r²SCAN": 27.2, "PBEsol": 25.1, "LDA": 26.3, "HSE06": 27.2, "methods_agree_on_the_sign": "yes"}, "the rock salt phase's energy over the wurtzite phase's, in meV per formula unit": {"r²SCAN+rVV10": 54.2, "r²SCAN": 54.2, "PBEsol": 46.7, "LDA": 48.6, "HSE06": 52.4, "methods_agree_on_the_sign": "yes"}, "the zinc blende phase's energy over the wurtzite phase's, in meV per formula unit": {"r²SCAN+rVV10": -1.1, "r²SCAN": -1.1, "PBEsol": -1.0, "LDA": -1.1, "HSE06": -1.1, "methods_agree_on_the_sign": "too close to tell"}, "the wurtzite phase's gap, in eV": {"r²SCAN+rVV10": -0.5, "r²SCAN": -0.5, "PBEsol": -0.42, "LDA": -0.45, "HSE06": -0.55, "methods_agree_on_the_sign": "yes"}, "the wurtzite phase's last filled and first empty levels, in eV": {"HSE06": [0.68, 0.13]}}, "phases": {"wurtzite": {"search": "PET-MAD relaxed 171 starts, of which 170 kept this phase, and r²SCAN+rVV10 refined 12.", "r²SCAN+rVV10": {"a_A": 3.104, "c_A": 4.974, "c_over_a": 1.603, "mean_u": 0.3817, "least_and_most_buckling_of_a_column_A": [0.55, 0.65], "volume_per_cation_site_A3": 20.75, "by_element": {"Al": {"coordination": 4.0, "bond_A": 1.893, "bader_charge_e": 2.5}, "Si": {"coordination": 4.0, "bond_A": 1.798, "bader_charge_e": 3.09}, "N": {"coordination": 4.0, "bond_A": 1.888, "bader_charge_e": -2.5}, "C": {"coordination": 3.8, "bond_A": 1.883, "bader_charge_e": -3.05}}}, "r²SCAN": {"a_A": 3.107, "c_A": 4.98}, "PBEsol": {"a_A": 3.113, "c_A": 4.984}, "LDA": {"a_A": 3.089, "c_A": 4.946}, "gap_eV": {"r²SCAN+rVV10": 4.39, "r²SCAN": 4.4, "PBEsol": 3.69, "LDA": 3.97, "HSE06": 5.08}, "lowest_sites_found": [{"what": "C", "bonded_sites": ["Al", "Al", "Al", "Si"], "nearest_dopant_A": 1.9}, {"what": "C", "bonded_sites": ["Al", "Al", "Al", "Si"], "nearest_dopant_A": 1.9}]}, "layered hexagonal (held flat)": {"r²SCAN+rVV10": {"a_A": 3.284, "c_A": 4.154, "c_over_a": 1.265, "mean_u": 0.5, "least_and_most_buckling_of_a_column_A": [0.0, 0.0], "volume_per_cation_site_A3": 19.4, "by_element": {"Al": {"coordination": 4.7, "bond_A": 1.947, "bader_charge_e": 2.53}, "Si": {"coordination": 4.1, "bond_A": 1.841, "bader_charge_e": 3.09}, "N": {"coordination": 4.6, "bond_A": 1.942, "bader_charge_e": -2.52}, "C": {"coordination": 4.6, "bond_A": 1.929, "bader_charge_e": -3.13}}}, "r²SCAN": {"a_A": 3.287, "c_A": 4.161}, "PBEsol": {"a_A": 3.296, "c_A": 4.162}, "LDA": {"a_A": 3.272, "c_A": 4.121}, "gap_eV": {"r²SCAN+rVV10": 3.78, "r²SCAN": 3.81, "PBEsol": 3.12, "LDA": 3.32, "HSE06": 4.5}, "last_filled_and_first_empty_levels'_shifts_from_the_wurtzite_phase_eV": {"HSE06": [0.87, 0.29]}}, "rock salt": {"search": "PET-MAD relaxed 171 starts, of which 171 kept this phase, and r²SCAN+rVV10 refined 14.", "r²SCAN+rVV10": {"a_A": 4.036, "volume_per_cation_site_A3": 16.44, "by_element": {"Al": {"coordination": 6.0, "bond_A": 2.02, "bader_charge_e": 2.54}, "Si": {"coordination": 5.9, "bond_A": 1.956, "bader_charge_e": 3.11}, "C": {"coordination": 5.9, "bond_A": 1.986, "bader_charge_e": -3.18}, "N": {"coordination": 6.0, "bond_A": 2.018, "bader_charge_e": -2.54}}}, "r²SCAN": {"a_A": 4.041}, "PBEsol": {"a_A": 4.048}, "LDA": {"a_A": 4.013}, "gap_eV": {"r²SCAN+rVV10": 4.45, "r²SCAN": 4.44, "PBEsol": 3.6, "LDA": 3.73, "HSE06": 5.05}, "last_filled_and_first_empty_levels'_shifts_from_the_wurtzite_phase_eV": {"HSE06": [0.54, 0.51]}, "lowest_sites_found": [{"what": "C", "bonded_sites": ["Al", "Al", "Al", "Al", "Al", "Si"], "nearest_dopant_A": 2.0}, {"what": "C", "bonded_sites": ["Al", "Al", "Al", "Al", "Al", "Si"], "nearest_dopant_A": 2.0}]}, "zinc blende": {"search": "PET-MAD relaxed 171 starts, of which 171 kept this phase, and r²SCAN+rVV10 refined 13.", "r²SCAN+rVV10": {"a_A": 4.366, "volume_per_cation_site_A3": 20.8, "by_element": {"Al": {"coordination": 4.0, "bond_A": 1.894, "bader_charge_e": 2.49}, "Si": {"coordination": 4.0, "bond_A": 1.802, "bader_charge_e": 3.07}, "N": {"coordination": 4.0, "bond_A": 1.889, "bader_charge_e": -2.49}, "C": {"coordination": 3.8, "bond_A": 1.881, "bader_charge_e": -3.03}}}, "r²SCAN": {"a_A": 4.371}, "PBEsol": {"a_A": 4.377}, "LDA": {"a_A": 4.343}, "gap_eV": {"r²SCAN+rVV10": 3.08, "r²SCAN": 3.12, "PBEsol": 2.46, "LDA": 2.48, "HSE06": 3.67}, "last_filled_and_first_empty_levels'_shifts_from_the_wurtzite_phase_eV": {"HSE06": [0.01, -1.4]}, "lowest_sites_found": [{"what": "C", "bonded_sites": ["Al", "Al", "Al", "Si"], "nearest_dopant_A": 1.9}, {"what": "C", "bonded_sites": ["Al", "Al", "Al", "Si"], "nearest_dopant_A": 1.9}]}}, "r²SCAN+rVV10_structure_of_the_wurtzite_phase": {"cell_A": [[9.311, 0.0, 0.0], [0.0, 10.752, 0.0], [0.0, 0.0, 9.948]], "fractional_positions": {"Al": "0.0002 0.9992 0.9984; 0.1669 0.2494 0.0008; 0.9990 0.1647 0.2501; 0.1667 0.4147 0.2506; 0.9996 0.0008 0.5010; 0.1652 0.2471 0.5006; 0.9992 0.1669 0.7514; 0.1668 0.4160 0.7508; 0.0004 0.4999 0.0006; 0.1673 0.7503 0.9974; 0.0016 0.6653 0.2507; 0.1684 0.9166 0.2498; 0.0011 0.4991 0.5009; 0.1679 0.7492 0.5018; 0.9996 0.6661 0.7508; 0.1655 0.9162 0.7439; 0.3338 0.9996 0.9976; 0.5002 0.2503 0.0007; 0.3339 0.1651 0.2493; 0.4986 0.4190 0.2505; 0.5022 0.2499 0.5014; 0.3341 0.1683 0.7498; 0.5007 0.4172 0.7513; 0.3330 0.5008 0.0004; 0.5004 0.7500 0.0007; 0.3317 0.6656 0.2511; 0.4992 0.9191 0.2501; 0.3330 0.4978 0.5014; 0.4962 0.7509 0.4928; 0.3341 0.6660 0.7486; 0.5018 0.9159 0.7470; 0.6653 0.9997 0.0004; 0.8332 0.2504 0.0007; 0.6673 0.1683 0.2505; 0.8356 0.4174 0.2515; 0.6676 0.0025 0.5014; 0.8335 0.2511 0.5011; 0.6673 0.1669 0.7514; 0.8330 0.4174 0.7509; 0.6668 0.5026 0.9999; 0.8312 0.7486 0.9997; 0.8312 0.9167 0.2498; 0.6668 0.4992 0.4995; 0.8361 0.7505 0.4991; 0.6662 0.6673 0.7478; 0.8328 0.9162 0.7511", "Si": "0.3323 0.0001 0.5015; 0.6655 0.6679 0.2517", "N": "0.9981 0.9981 0.1885; 0.1668 0.2480 0.1922; 0.9975 0.1680 0.4407; 0.1673 0.4134 0.4416; 0.9970 0.0013 0.6932; 0.1666 0.2491 0.6909; 0.9997 0.1671 0.9418; 0.1666 0.4161 0.9414; 0.0009 0.4991 0.1913; 0.1644 0.7493 0.1877; 0.0005 0.6649 0.4409; 0.0001 0.4993 0.6916; 0.1663 0.7476 0.6933; 0.9985 0.6666 0.9417; 0.1675 0.9174 0.9362; 0.3343 0.0017 0.1862; 0.5003 0.2520 0.1921; 0.3363 0.1597 0.4446; 0.5003 0.4156 0.4408; 0.3361 0.0022 0.6830; 0.5010 0.2507 0.6915; 0.3338 0.1671 0.9395; 0.5012 0.4173 0.9427; 0.3312 0.4979 0.1908; 0.3316 0.6620 0.4429; 0.4938 0.9255 0.4462; 0.3338 0.4982 0.6918; 0.5005 0.7499 0.6850; 0.3337 0.6663 0.9384; 0.4996 0.9171 0.9362; 0.6668 0.0029 0.1914; 0.8332 0.2519 0.1912; 0.6676 0.1680 0.4413; 0.8335 0.4173 0.4414; 0.6677 0.0009 0.6911; 0.8331 0.2510 0.6919; 0.6667 0.1669 0.9417; 0.8324 0.4174 0.9422; 0.6693 0.5082 0.1951; 0.8268 0.7438 0.1948; 0.6689 0.6664 0.4334; 0.8306 0.9166 0.4402; 0.6666 0.5006 0.6893; 0.8333 0.7499 0.6891; 0.6669 0.6665 0.9367; 0.8322 0.9152 0.9422", "C": "0.1752 0.9208 0.4454; 0.5078 0.7470 0.1970"}}, "run_times": ["one phase's search with PET-MAD, and its r²SCAN+rVV10 relaxations in our DFT code, 6 runs (96 atoms): 449 to 1,108 s each on 8 vCPUs (AMD EPYC 9755, Intel Xeon).", "one route's r²SCAN+rVV10 relaxations and elastic bands in our DFT code, with starts and steps from PET-MAD (96 atoms): 1,803 s on 8 vCPUs (AMD EPYC 9755).", "r²SCAN+rVV10 single points in our DFT code, with a search for lower electronic states and Bader charges (96 atoms): 357 s on 8 vCPUs (AMD EPYC 9755).", "the phases, bands and saddle relaxed again in r²SCAN, in our DFT code, with steps from PET-MAD (96 atoms): 452 s on 8 vCPUs (AMD EPYC 9755).", "r²SCAN single points in our DFT code, with a search for lower electronic states (96 atoms): 111 s on 8 vCPUs (AMD EPYC 9755).", "the phases, bands and saddle relaxed again in PBEsol, in our DFT code, with steps from PET-MAD (96 atoms): 393 s on 8 vCPUs (AMD EPYC 9755).", "PBEsol single points in our DFT code, with a search for lower electronic states (96 atoms): 61 s on 8 vCPUs (AMD EPYC 9755).", "the phases, bands and saddle relaxed again in LDA, in our DFT code, with steps from PET-MAD (96 atoms): 246 s on 8 vCPUs (AMD EPYC 9755).", "LDA single points in our DFT code, with a search for lower electronic states (96 atoms): 44 s on 8 vCPUs (AMD EPYC 9755).", "HSE06 single points in our DFT code, with a search for lower electronic states (96 atoms): 29 s on one H100."]}